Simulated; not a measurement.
{"material": "amorphous Nb₀.₈Ti₀.₂O₂.₄ on monolayer WS₂", "family": "amorphous insulators on monolayer channels", "design": {"channel": "WS2", "host": "Nb", "guest": "Ti", "share": 0.2, "nitrogen": 0}, "what": "one cell of amorphous Nb₀.₈Ti₀.₂O₂.₄", "formula": "Nb24Ti6O72", "method": "Quenched from the melt with the learned potential PET-MAD, which also gave the vibrations, and relaxed with its cell in r²SCAN (our DFT code). The gap with vibrations is from one snapshot, so its difference from the gap at rest is noisy. A gap is at Γ. It passes over one filled level for every 20 anions, and up to as many empty ones that are spread over fewer than ten atoms. Our DFT code is version 0.2.0, and VASP is version 6.6.1, in our patched build r10. PET-MAD gives forces in two ways, as the gradient of its energy and by a quicker direct prediction, which needn't agree with it. This cell was quenched with the gradient, and the glasses in the method's own check against measurements with the direct forces. The optical permittivity is from r²SCAN in VASP.", "check_against_measurements": {"summary": "This method failed its check, against 20 barriers for holes by photoemission on MoS₂ and WS₂ of one or more layers. A change of insulator was 1.31 eV off (root mean square), where 0.5 was allowed and predicting no change gives 1.28. The values were 1.0 eV off, and the worst, one each of TiO₂ and ZnO, 2.5 eV. Three changes of channel on silica were 0.95 eV off, against 0.57. Six conduction edges by internal photoemission were from 0.4 eV too low to 1.4 eV too high. These figures are from before hydrogen was tethered to the anions in the melt. The channel's gap, which the barrier for electrons subtracts, is unchecked, as are the density, the permittivity and the bonds.", "properties": {}}, "caveats": ["By our own rule, a cell is partly crystallised if its cations' strongest Bragg peak is over half a perfect crystal's. Glassy ones have 0.15 to 0.4 of it, and some lie between.", "The hybrid's gaps of these glasses can miss those of real films by about 2 eV either way. Silica's is 9.9 eV against a measured 8.9 (Afanas'ev and Stesmans, 2000)."], "quench_ps": 14.1, "partly_crystallised": false, "density_g_cm3": 3.657, "optical_permittivity_zz": 4.005, "gap_ev": {"r2scan": 3.481, "hse06": 4.525, "dielectric_dependent_pbe0": 5.287, "dielectric_dependent_pbe0_with_vibrations": 4.998}, "cations": {"Nb": {"anions_around": 5.333, "median_bond_angstrom": 1.937}, "Ti": {"anions_around": 4.833, "median_bond_angstrom": 1.88}}, "largest_force_left_ev_angstrom": 0.059, "structure_from_learned_potential": {"lattice_angstrom": [[11.865, 0.0, 0.0], [0.0, 11.865, 0.0], [0.0, 0.0, 11.865]], "sites_fractional": [["O", 0.2321, 0.6621, 0.1766], ["O", 0.1274, 0.373, 0.9798], ["O", 0.8506, 0.6208, 0.5001], ["O", 0.1771, 0.5546, 0.5811], ["Nb", 0.4344, 0.6366, 0.8916], ["Ti", 0.3778, 0.7108, 0.1695], ["O", 0.9172, 0.4502, 0.0854], ["Nb", 0.3563, 0.3116, 0.2333], ["O", 0.2411, 0.919, 0.9561], ["O", 0.4902, 0.2146, 0.21], ["Nb", 0.3493, 0.2321, 0.7122], ["O", 0.6872, 0.5209, 0.6365], ["O", 0.1026, 0.4876, 0.2504], ["O", 0.3349, 0.2823, 0.8623], ["O", 0.4522, 0.3703, 0.3482], ["Nb", 0.0054, 0.5527, 0.5316], ["Nb", 0.7475, 0.4738, 0.3052], ["Nb", 0.989, 0.0983, 0.1385], ["O", 0.5759, 0.3001, 0.5675], ["Nb", 0.5163, 0.025, 0.5327], ["O", 0.0003, 0.628, 0.6732], ["O", 0.3287, 0.4337, 0.1427], ["O", 0.3534, 0.708, 0.5588], ["Nb", 0.7448, 0.6669, 0.6049], ["O", 0.7196, 0.4898, 0.9748], ["O", 0.9776, 0.2288, 0.3979], ["O", 0.8949, 0.43, 0.5916], ["O", 0.8441, 0.0913, 0.1998], ["O", 0.6709, 0.3523, 0.2376], ["O", 0.9298, 0.0183, 0.6586], ["O", 0.0491, 0.6367, 0.4037], ["O", 0.5729, 0.2753, 0.9757], ["O", 0.8088, 0.2358, 0.5831], ["Nb", 0.3265, 0.5308, 0.6061], ["O", 0.9711, 0.6656, 0.1395], ["O", 0.3696, 0.7727, 0.8741], ["O", 0.7532, 0.583, 0.1861], ["O", 0.6234, 0.0917, 0.1058], ["O", 0.0973, 0.8171, 0.2677], ["O", 0.0437, 0.2141, 0.6478], ["O", 0.3301, 0.3681, 0.6245], ["Nb", 0.0921, 0.9244, 0.9267], ["Nb", 0.7108, 0.3618, 0.6197], ["Nb", 0.2818, 0.3713, 0.9884], ["O", 0.8814, 0.3359, 0.8909], ["O", 0.5611, 0.8562, 0.9538], ["O", 0.5825, 0.6585, 0.8463], ["Ti", 0.4907, 0.17, 0.0515], ["O", 0.0115, 0.2706, 0.1777], ["Nb", 0.5158, 0.6597, 0.4417], ["Ti", 0.9757, 0.3283, 0.0093], ["O", 0.4463, 0.5296, 0.4942], ["O", 0.7981, 0.8303, 0.5801], ["O", 0.4358, 0.0509, 0.9735], ["O", 0.0638, 0.4065, 0.4721], ["O", 0.4505, 0.6417, 0.0544], ["O", 0.115, 0.0445, 0.5037], ["O", 0.6386, 0.5941, 0.3775], ["Nb", 0.093, 0.0539, 0.6574], ["Nb", 0.7214, 0.345, 0.9334], ["O", 0.4694, 0.1492, 0.686], ["O", 0.7757, 0.7263, 0.9885], ["O", 0.7844, 0.2638, 0.0656], ["Nb", 0.7853, 0.9563, 0.6626], ["O", 0.6975, 0.3925, 0.4435], ["O", 0.3854, 0.8546, 0.1213], ["O", 0.6629, 0.0353, 0.6013], ["O", 0.1003, 0.0624, 0.2473], ["Nb", 0.7129, 0.1837, 0.1881], ["O", 0.6003, 0.7239, 0.5648], ["O", 0.2159, 0.2853, 0.3054], ["O", 0.8928, 0.4358, 0.3235], ["O", 0.5319, 0.9132, 0.4388], ["O", 0.6884, 0.3309, 0.7739], ["O", 0.0007, 0.1695, 0.0007], ["O", 0.2375, 0.1271, 0.6893], ["Ti", 0.4087, 0.9012, 0.9783], ["O", 0.3917, 0.9523, 0.6106], ["O", 0.9383, 0.5791, 0.9118], ["Nb", 0.0858, 0.9514, 0.3653], ["O", 0.7404, 0.906, 0.8034], ["Ti", 0.6756, 0.7819, 0.8894], ["O", 0.479, 0.1523, 0.4442], ["O", 0.6808, 0.1704, 0.3475], ["O", 0.1623, 0.8921, 0.6669], ["O", 0.3361, 0.2365, 0.0773], ["O", 0.2276, 0.8725, 0.4331], ["Nb", 0.0636, 0.3499, 0.3066], ["Nb", 0.2813, 0.8483, 0.5729], ["Ti", 0.9423, 0.6782, 0.8055], ["Nb", 0.5755, 0.2796, 0.4016], ["O", 0.0747, 0.0375, 0.826], ["Nb", 0.9557, 0.2837, 0.5419], ["O", 0.0249, 0.797, 0.8611], ["O", 0.0113, 0.9571, 0.061], ["O", 0.4381, 0.7062, 0.3116], ["O", 0.3354, 0.5026, 0.931], ["O", 0.7912, 0.6951, 0.7576], ["Nb", 0.8486, 0.591, 0.0569], ["O", 0.3814, 0.5746, 0.7422], ["Nb", 0.0876, 0.6629, 0.2445], ["O", 0.9472, 0.9304, 0.3986]]}, "structure_after_r2scan": {"lattice_angstrom": [[11.155, -0.356, 0.52], [-0.356, 12.795, -0.202], [0.52, -0.202, 11.71]], "sites_fractional": [["O", 0.2595, 0.6734, 0.2253], ["O", 0.1745, 0.3555, 0.9795], ["O", 0.8545, 0.5695, 0.4682], ["O", 0.1432, 0.5334, 0.6366], ["Nb", 0.4297, 0.6233, 0.9212], ["Ti", 0.418, 0.7228, 0.1861], ["O", 0.9678, 0.4457, 0.0559], ["Nb", 0.3515, 0.291, 0.2441], ["O", 0.2268, 0.8975, 0.9168], ["O", 0.4752, 0.1788, 0.2133], ["Nb", 0.4195, 0.2182, 0.6879], ["O", 0.6901, 0.5313, 0.6596], ["O", 0.1027, 0.4907, 0.2638], ["O", 0.3622, 0.2665, 0.8409], ["O", 0.4153, 0.3288, 0.3877], ["Nb", 0.0023, 0.5501, 0.5602], ["Nb", 0.7476, 0.4912, 0.3432], ["Nb", 0.9931, 0.0938, 0.1211], ["O", 0.5479, 0.3306, 0.6202], ["Nb", 0.5764, 0.0603, 0.4496], ["O", 0.9284, 0.6397, 0.6676], ["O", 0.3756, 0.401, 0.1536], ["O", 0.3512, 0.7404, 0.5452], ["Nb", 0.7458, 0.6573, 0.5729], ["O", 0.7307, 0.464, 0.0278], ["O", 0.9481, 0.238, 0.4052], ["O", 0.8933, 0.4253, 0.6351], ["O", 0.8321, 0.0866, 0.1771], ["O", 0.6145, 0.407, 0.3084], ["O", 0.9529, 0.9945, 0.6316], ["O", 0.0829, 0.6318, 0.438], ["O", 0.5317, 0.2681, 0.9885], ["O", 0.786, 0.2503, 0.6136], ["Nb", 0.3064, 0.503, 0.6449], ["O", 0.0027, 0.6391, 0.1514], ["O", 0.3292, 0.7283, 0.9535], ["O", 0.7726, 0.5797, 0.2135], ["O", 0.6119, 0.079, 0.0638], ["O", 0.0641, 0.8014, 0.2925], ["O", 0.0448, 0.2065, 0.6294], ["O", 0.312, 0.3668, 0.6566], ["Nb", 0.0793, 0.9282, 0.8864], ["Nb", 0.7121, 0.387, 0.6646], ["Nb", 0.3408, 0.3403, 0.9807], ["O", 0.8632, 0.2883, 0.9495], ["O", 0.5147, 0.884, 0.8813], ["O", 0.5654, 0.6848, 0.8564], ["Ti", 0.4598, 0.1422, 0.0553], ["O", 0.0042, 0.2605, 0.1671], ["Nb", 0.4931, 0.6686, 0.4731], ["Ti", 0.0148, 0.306, 0.0166], ["O", 0.412, 0.5384, 0.5103], ["O", 0.8291, 0.7891, 0.5297], ["O", 0.3818, 0.0267, 0.0069], ["O", 0.0417, 0.4084, 0.4699], ["O", 0.4795, 0.6346, 0.0824], ["O", 0.1343, 0.0435, 0.4719], ["O", 0.649, 0.602, 0.4362], ["Nb", 0.1226, 0.0752, 0.6314], ["Nb", 0.705, 0.33, 0.9821], ["O", 0.5115, 0.1274, 0.7303], ["O", 0.7751, 0.8157, 0.9084], ["O", 0.7065, 0.2664, 0.1361], ["Nb", 0.8214, 0.934, 0.5726], ["O", 0.711, 0.3945, 0.4836], ["O", 0.4163, 0.8482, 0.1243], ["O", 0.7164, 0.028, 0.5096], ["O", 0.0949, 0.0402, 0.2256], ["Nb", 0.6687, 0.1348, 0.1943], ["O", 0.5892, 0.7311, 0.5826], ["O", 0.1889, 0.2867, 0.2984], ["O", 0.877, 0.4104, 0.2947], ["O", 0.5946, 0.0168, 0.2998], ["O", 0.6869, 0.3577, 0.8182], ["O", 0.04, 0.1622, 0.9862], ["O", 0.2751, 0.1381, 0.6473], ["Ti", 0.3826, 0.884, 0.9782], ["O", 0.458, 0.9582, 0.5093], ["O", 0.884, 0.6279, 0.9366], ["Nb", 0.0819, 0.9458, 0.3499], ["O", 0.7178, 0.9131, 0.7047], ["Ti", 0.6528, 0.8213, 0.8207], ["O", 0.4812, 0.1753, 0.5078], ["O", 0.6567, 0.2005, 0.3656], ["O", 0.2024, 0.9245, 0.636], ["O", 0.3133, 0.2175, 0.0878], ["O", 0.2401, 0.8822, 0.3907], ["Nb", 0.0393, 0.3616, 0.3068], ["Nb", 0.3098, 0.8774, 0.5244], ["Ti", 0.8735, 0.7212, 0.8239], ["Nb", 0.5692, 0.3103, 0.4409], ["O", 0.0913, 0.0431, 0.7961], ["Nb", 0.9425, 0.2857, 0.5532], ["O", 0.0078, 0.8109, 0.8133], ["O", 0.996, 0.965, 0.0289], ["O", 0.487, 0.7231, 0.3282], ["O", 0.4128, 0.469, 0.9423], ["O", 0.746, 0.7196, 0.7302], ["Nb", 0.8785, 0.5593, 0.0767], ["O", 0.361, 0.5746, 0.7688], ["Nb", 0.1005, 0.6571, 0.2755], ["O", 0.93, 0.9488, 0.4102]]}, "run_times": ["r²SCAN and HSE06 on the channel in our DFT code, 2 runs (3 to 12 atoms): 22 to 28 s each on 16 vCPUs (AMD EPYC, Intel Xeon).", "melt and quench of the film with PET-MAD, 16 runs (114 atoms): 836 to 2,286 s each on 4 vCPUs (AMD EPYC, Intel Xeon).", "relaxation of the sheet on the film with PET-MAD and D3, 16 runs (150 atoms): 235 to 990 s each on 4 vCPUs (AMD EPYC, Intel Xeon).", "r²SCAN+rVV10 relaxation of the stack in our DFT code, 16 runs (150 atoms): 60 to 110 s each on 16 vCPUs (AMD EPYC).", "melt, quench and vibrations of the glass with PET-MAD, on its energy's gradient, 6 runs (102 atoms): 1,622 to 1,742 s each on 4 vCPUs (Intel Xeon).", "r²SCAN relaxation of the glass in our DFT code, 6 runs (102 atoms): 214 to 2,895 s each on 16 vCPUs (AMD EPYC, Intel Xeon).", "levels of the glass in our DFT code, once with HSE06 and twice with dielectric-dependent PBE0, 6 runs (102 atoms): 273 to 605 s each on 16 vCPUs (AMD EPYC, Intel Xeon)."]}